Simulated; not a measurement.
{"film": "amorphous In–Ga oxide (In:Ga = 3:1)", "defect": "one added H", "method": "Plane-wave PAW DFT in VASP 6.6.1, with the potentials In_d, Ga_d_GW, Zn, O and H, at 450 eV, in a periodic amorphous cell of about 72 metal atoms, made self-consistent at the one k-point (¼, ¼, ¼). Each run begins with a rough one in PBEsol, which in a charged cell gives a BRMIX warning, as it starts from neutral atoms. Every run is a single point at a structure that r²SCAN relaxed in our DFT code, in a cell that a learned potential had quenched. A defect's structure is a minimum from a search about one site. It needn't be the lowest there, nor its charge the stable one. The cell has one defect for about 100 O, and a uniform background cancels any charge. Its O are matched to the perfect film's by the least movement, which also names any vacant site, and a distance from the defect is from the nearest of that site and its H. r²SCAN and LAK are meta-GGAs, and HSE06 is a screened hybrid. A quadrupole coupling, as NMR sees it, is C_Q = eQV_zz/h, where V_zz is the largest principal value in size of the electric field gradient at the nucleus, with the atoms at rest and no spin. η is that tensor's asymmetry, from 0 to 1, and near 1 the sign of C_Q means little. Q is 2.85783 for ²H, −25.58 for ¹⁷O, 772 for ¹¹⁵In, 107 for ⁷¹Ga and 122 for ⁶⁷Zn, in mb (Pyykkö, Mol. Phys. 116, 1328, 2018), the last good to 8%. The cores are frozen, so their polarisation is left out. The atoms described are any H, any hydroxyl's O, the nearest metal to any H on metal and, where electrons are trapped, the nearby metal or pair of metals whose spheres gain most s electrons in r²SCAN. Beside an H, those must also match the metals that hold the electrons in our DFT code. If that leaves no O or no metal, the most changed one is added, which is that within 4 Å whose 1s level the defect moves most, up or down. In, Ga and Zn count as bonded to O within 2.65, 2.35 and 2.5 Å, and to H within 2.45, 2.2 and 2.25, and H to O within 1.3.", "film's_making": "The film is modelled by 8 cubic, periodic and stoichiometric cells of 180 atoms, with no surface and no hydrogen of their own. A learned potential cooled each from a melt, at 10 K/ps from 1,900 to 700 K, at no pressure. r²SCAN relaxed the cells to zero pressure, though a cube keeps a shear stress of about 1 GPa, and aged them: it put a vacancy (neutral, and +2) or a proton at each O, or a hydride beside each metal atom, relaxed, undid that and relaxed again, and kept any form that was over 0.04 eV lower with no O–O or metal–metal bond. A wider search can still find lower ones. A sputtered or ALD film isn't made so, and its structure may differ.", "known_errors": "Against PySCF's r²SCAN with all electrons in 11 small molecules, the gradients at In, Ga and Zn were on average 10 to 12% too small with the usual potentials, and 2 to 4% with semicore ones, which free the next s and p shells. With either they were about 4% too small at O, and 3% too large at H. In four cells of amorphous InGaZnO₄, semicore potentials raised In's by 10%, Ga's by 9% and Zn's by 4%. No value here is corrected for that. In five defects' cells with the usual potentials, a cutoff of 600 eV or four k-points moved an element's in r²SCAN by under 1% on average. No larger cell was tried, and no second code has repeated a film.", "lab_check": "Against seven measured couplings of Zn, Ga and O in crystalline oxides and hydroxides, r²SCAN's median miss was 20%, which misses our bar of 15%, LAK's 20% and HSE06's 18%. r²SCAN's were 20 to 26% too small at three Ga, 43% at the one Zn, and up to 17% too large at three O. With semicore potentials, which we tried afterwards, its median miss was 18%. We found none at In or H, or in a film.", "series": "Quadrupole couplings: added H atoms in amorphous In–Ga oxide (In:Ga = 3:1)", "cell": {"name": "cell 2, site 136", "atoms_with_no_defect": "In54 Ga18 O108", "side_Å": 13.36, "film's_density_g/cm³": 6.51}, "charge": "−1", "hydrogen_is": "H on metal", "atoms_within_4_Å_of_the_defect_or_described_below,_by_their_numbers_in_this_cell,_xyz_in_Å": "H 180: 0.00 0.00 0.00; In 46: 1.31 -0.01 -1.37; In 12: -1.84 -0.36 0.62; O 141: -0.90 0.41 2.32; O 132: 0.20 -1.81 -1.82; O 136: -1.87 1.94 -0.02; O 114: -0.32 0.85 -2.66; Ga 63: -1.21 2.14 -1.76; O 108: -2.66 -1.01 -1.13; O 173: 1.27 2.55 1.13; O 119: 2.80 -1.16 -0.53; In 51: -0.74 2.47 1.77; In 29: -1.42 -1.00 -2.87; O 143: 2.46 1.75 -1.55; O 170: 0.66 -2.63 2.07; In 4: 0.26 -0.92 3.30; O 91: 2.25 -0.29 2.70; In 30: 2.58 -2.11 1.27; O 118: -2.16 -2.71 1.00; O 107: -0.05 3.57 -1.74", "about_this_form": ["This form came from a search for H on metal, which usually isn't the lowest at this charge: in r²SCAN a hydroxyl beside a metal–metal bond is often lower.", "The film doesn't go back once this defect is undone, so its changes include a lasting rearrangement."], "nuclei": [{"nucleus": "²H of atom 180", "is": "an H on metal", "neighbours_(and_how_many_O_each_metal_has)": "In at 1.89 Å (5 O), In at 1.97 Å (5 O); nearest O at 2.52 and 2.57 Å", "C_Q_MHz": {"r²SCAN": 0.06, "LAK": 0.063, "HSE06": 0.063}, "η": {"r²SCAN": 0.07, "LAK": 0.07, "HSE06": 0.07}}, {"nucleus": "¹⁷O of atom 118", "is": "the most changed O within 4 Å", "neighbours_(and_how_many_O_each_metal_has)": "In at 2.13 Å (6 O), In at 2.17 Å (6 O), In at 2.26 Å (6 O), In at 2.39 Å (5 O)", "from_the_defect_Å": 3.6, "in_the_perfect_film": "In at 2.07 Å (6 O), In at 2.09 Å (6 O), In at 2.13 Å (6 O)", "moved_from_there_Å": 0.41, "in_the_perfect_film_in_r²SCAN": {"C_Q_MHz": 5.97, "η": 0.4}, "C_Q_MHz": {"r²SCAN": -2.26, "LAK": -2.14, "HSE06": -2.37}, "η": {"r²SCAN": 0.98, "LAK": 0.92, "HSE06": 1.0}}, {"nucleus": "¹¹⁵In of atom 46", "is": "the nearest metal to an H on metal", "neighbours": "O at 2.06, 2.11, 2.16, 2.25 and 2.32 Å; H at 1.89 Å; nearest metal In at 3.26 Å", "from_the_defect_Å": 1.89, "in_the_perfect_film": "O at 2.03, 2.08, 2.11, 2.18 and 2.24 Å; nearest metal In at 3.19 Å", "moved_from_there_Å": 0.13, "in_the_perfect_film_in_r²SCAN": {"C_Q_MHz": 454, "η": 0.14}, "C_Q_MHz": {"r²SCAN": 189, "LAK": 185, "HSE06": 200}, "η": {"r²SCAN": 0.45, "LAK": 0.45, "HSE06": 0.47}}], "other_atoms_within_4_Å": {"columns": "the atom (and its neighbours), its distance from the defect in Å, C_Q in MHz in the perfect film in r²SCAN, the same here in r²SCAN, LAK and HSE06, and η here in r²SCAN", "rows": ["In 12 (5 O and 1 H, was 5 O) 1.97 217 361 358 376 0.72", "O 141 (In4, was In3) 2.52 -3.02 3.24 3.03 3.35 0.93", "O 132 (In3) 2.57 4.97 4.75 4.34 5.03 0.85", "O 136 (In3Ga) 2.70 -1.90 -2.41 -2.31 -2.47 0.56", "O 114 (In3Ga) 2.81 -3.03 -3.58 -3.46 -3.66 0.18", "Ga 63 (4 O) 3.02 16.0 -14.6 -14.7 -15.3 0.88", "O 108 (In4) 3.06 1.94 -2.36 -2.15 -2.49 0.78", "O 173 (In3) 3.07 5.56 5.46 5.08 5.72 0.15", "O 119 (In3) 3.07 5.41 4.77 4.31 5.09 0.29", "In 51 (6 O) 3.13 214 -123 -122 -130 0.44", "In 29 (6 O) 3.36 74 58 58 61 0.30", "O 143 (In3) 3.39 5.08 4.79 4.34 5.09 0.26", "O 170 (In4) 3.41 2.14 2.27 2.11 2.37 0.74", "In 4 (5 O, was 6 O) 3.44 -158 -294 -293 -308 0.47", "O 91 (In3, was In4) 3.52 3.76 -3.50 -3.26 -3.73 0.77", "In 30 (6 O) 3.57 -229 -255 -252 -268 0.41", "O 107 (In3Ga) 3.98 -2.55 -2.57 -2.43 -2.71 0.47"]}, "run_times": ["r²SCAN ground state, with core levels and field gradients, in VASP, 2 runs (180 to 181 atoms): 683 to 739 s each on 16 vCPUs (AMD EPYC).", "LAK ground state, with core levels and field gradients, in VASP (181 atoms): 868 s on 16 vCPUs (AMD EPYC).", "HSE06 ground state, with core levels and field gradients, in VASP (181 atoms): 2,963 s on 16 vCPUs (AMD EPYC)."]}